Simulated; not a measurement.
{"formula": "Au2InGaO6", "space_group": "C2/c", "property": "Bader charges", "method": {"name": "r²SCAN, with Bader's analysis of the density", "program": "our DFT code", "known_error": "In our tests on over 100 crystals, our DFT code's and VASP's mean charges of an element differed by 0.01 e in the median, and by about 0.3 e at most, in perchlorates, where our DFT code's match a calculation with all the electrons."}, "notes": ["Sites are numbered by element in the order of the structure's list, and are given only where an element's atoms differ by 0.05 e or more.", "A Bader charge is not an oxidation state: in a salt it's usually smaller, and in an alloy it also counts how the atoms share the space.", "Our own script averages the atoms' charges, and gives any maximum of the density on a bond between two like atoms of a non-metal or metalloid to those atoms.", "The values leave out spin–orbit coupling.", "The remaining notes are on the crystal's structure and ground state.", "The gap of an oxide of Zn, Cd, In or tetravalent Sn in r²SCAN is often half the real one."], "values": {"mean_charges_e": {"Au": 1.22, "In": 1.98, "Ga": 2.0, "O": -1.07}, "charges_of_unlike_sites_e": {"O1": -1.12, "O2": -1.13, "O3": -0.96}, "mean_basin_volumes_Å3": {"Au": 16.0, "In": 12.1, "Ga": 7.5, "O": 11.3}}, "structure": {"cell": {"a": 11.947, "b": 7.263, "c": 5.69, "beta": 105.08}, "sites": [["Au", "8f", 0.2474, 0.1362, 0.2535], ["In", "4e", 0, 0.8486, 0.25], ["Ga", "4e", 0, 0.3897, 0.25], ["O", "8f", 0.0779, 0.1868, 0.1329], ["O", "8f", 0.0845, 0.4175, 0.6203], ["O", "8f", 0.1807, 0.1146, 0.7338]], "relaxed_in": "r²SCAN", "starting_structure": "a calculated one from the Alexandria database"}, "ground_state": {"method": "r²SCAN", "program": "our DFT code", "energy_above_hull_meV_per_atom": 69, "magnetic_order": "none"}, "run_times": {"this_property": ["Our DFT code, r²SCAN single point with Bader charges (20 atoms, 175 k-points): 12 s on 16 vCPUs (AMD EPYC)."]}}